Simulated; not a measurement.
{"material": "amorphous Sc₀.₇Sn₀.₃O₁.₄₁N₀.₁₆ on 4H-SiC", "family": "amorphous insulators on GaN and silicon carbide", "design": {"channel": "4H-SiC", "host": "Sc", "guest": "Sn", "share": 0.3, "nitrogen": 0.1}, "what": "one cell of amorphous Sc₀.₇Sn₀.₃O₁.₄₁N₀.₁₆", "formula": "Sc28Sn12N6O57", "method": "Quenched from the melt with the learned potential PET-MAD, which also gave the vibrations, and relaxed with its cell in r²SCAN (our DFT code). The gap with vibrations is from one snapshot, so its difference from the gap at rest is noisy. A gap is at Γ. It passes over one filled level for every 20 anions, and up to as many empty ones that are spread over fewer than ten atoms. The optical permittivity is from r²SCAN in VASP.", "check_against_measurements": {"summary": "Barriers for holes were compared with 18 photoemission values from three groups, mostly of simple oxides on GaN. A change of insulator within one group's values was 0.63 eV off, against 1.03 eV for predicting no change, but among the metal oxides alone it was hardly better than predicting no change. Barriers for electrons failed the same check (1.6 eV off, no better than no change), and oxynitrides, the interface's own dipole and the other properties are unchecked.", "properties": {"barrier for holes": {"bar": "missed, with an error in a change of 0.63 eV, where 0.5 was allowed and predicting no change gives 1.03", "least_change_taken_as_resolved": "0.65 eV"}}, "failed": {"barrier for electrons": "an error in a change of 1.63 eV, against a bar of 0.50 and 1.60 for predicting no change"}}, "known_limit": "Against 12 measured cases on GaN and SiC, ten of this method's conduction edges were within about 0.8 eV, as often high as low. MgO's was about 3 eV too low, and that of an oxide of Al and Ti 1.5 eV too high. So a change in the barrier for electrons between insulators was no better than predicting none.", "caveats": ["By our own rule, a cell is partly crystallised if its cations' strongest Bragg peak is over half a perfect crystal's. Glassy ones have 0.15 to 0.4 of it, and some lie between.", "The hybrid's gaps of these glasses can miss those of real films by about 2 eV either way. Silica's is 9.9 eV against a measured 8.9 (Afanas'ev and Stesmans, 2000), and MgO's barriers on GaN are 2.3 eV for holes and 0.1 for electrons, against a measured 1.2 and 2.8 (Supardan and colleagues, 2019)."], "quench_ps": 13.8, "partly_crystallised": false, "gap_ev": {"r2scan": 2.621, "hse06": 3.501, "dielectric_dependent_pbe0": 4.11, "dielectric_dependent_pbe0_with_vibrations": 4.01}, "cations": {"Sc": {"anions_around": 5.786, "median_bond_angstrom": 2.118}, "Sn": {"anions_around": 5.333, "median_bond_angstrom": 2.065}}, "largest_force_left_ev_angstrom": 0.039, "structure_from_learned_potential": {"lattice_angstrom": [[11.331, 0.0, 0.0], [0.0, 11.331, 0.0], [0.0, 0.0, 11.331]], "sites_fractional": [["O", 0.9042, 0.9863, 0.7682], ["Sc", 0.0429, 0.8883, 0.8259], ["Sc", 0.6954, 0.2623, 0.6891], ["Sc", 0.7413, 0.224, 0.9689], ["O", 0.5181, 0.2525, 0.311], ["O", 0.4313, 0.8354, 0.4589], ["O", 0.5286, 0.0439, 0.5047], ["Sc", 0.229, 0.4225, 0.1411], ["Sc", 0.6096, 0.4433, 0.8787], ["Sn", 0.3803, 0.3525, 0.6532], ["O", 0.0696, 0.5815, 0.5715], ["O", 0.7944, 0.6229, 0.538], ["Sc", 0.5217, 0.9983, 0.0644], ["Sc", 0.9103, 0.5166, 0.6265], ["O", 0.6028, 0.155, 0.0705], ["O", 0.1181, 0.5654, 0.3287], ["O", 0.7545, 0.7884, 0.9332], ["O", 0.855, 0.476, 0.2896], ["Sc", 0.7518, 0.9698, 0.8675], ["O", 0.9807, 0.8782, 0.4923], ["Sc", 0.1682, 0.5378, 0.7268], ["Sc", 0.8822, 0.6632, 0.8726], ["O", 0.5276, 0.0137, 0.2617], ["O", 0.4535, 0.3498, 0.958], ["N", 0.977, 0.0059, 0.2772], ["Sn", 0.5171, 0.8419, 0.2919], ["O", 0.6488, 0.4691, 0.422], ["Sn", 0.1219, 0.4409, 0.4528], ["O", 0.3951, 0.0757, 0.956], ["Sc", 0.8475, 0.8852, 0.3523], ["N", 0.1768, 0.3339, 0.9791], ["O", 0.209, 0.6499, 0.8607], ["Sc", 0.0964, 0.7622, 0.5774], ["N", 0.2508, 0.0688, 0.4198], ["O", 0.2639, 0.6889, 0.6379], ["O", 0.9526, 0.7551, 0.7133], ["O", 0.8294, 0.0742, 0.9961], ["Sc", 0.1608, 0.734, 0.0109], ["O", 0.4638, 0.457, 0.2126], ["O", 0.5571, 0.3693, 0.7149], ["N", 0.9876, 0.508, 0.8045], ["Sn", 0.0175, 0.408, 0.9506], ["Sc", 0.743, 0.6188, 0.3662], ["O", 0.3932, 0.2922, 0.4826], ["Sn", 0.4054, 0.6678, 0.5415], ["O", 0.3659, 0.5917, 0.3874], ["Sc", 0.6021, 0.8745, 0.5602], ["O", 0.1916, 0.8148, 0.4236], ["O", 0.0704, 0.504, 0.0931], ["Sc", 0.7966, 0.3466, 0.4315], ["O", 0.7757, 0.4031, 0.6114], ["N", 0.3328, 0.2453, 0.1481], ["Sn", 0.3212, 0.2124, 0.329], ["O", 0.7515, 0.9529, 0.49], ["O", 0.5396, 0.5828, 0.9722], ["O", 0.8834, 0.3347, 0.0485], ["O", 0.5586, 0.7035, 0.622], ["O", 0.645, 0.7728, 0.3887], ["O", 0.3653, 0.2053, 0.7586], ["Sc", 0.2409, 0.6977, 0.2982], ["O", 0.9618, 0.3849, 0.4915], ["O", 0.6556, 0.3762, 0.0574], ["O", 0.1148, 0.7436, 0.1826], ["O", 0.9995, 0.7665, 0.9494], ["O", 0.2007, 0.8791, 0.9207], ["Sc", 0.4785, 0.4334, 0.3921], ["Sc", 0.6034, 0.7425, 0.8239], ["Sc", 0.6452, 0.5328, 0.6137], ["Sn", 0.3599, 0.9904, 0.5373], ["O", 0.3065, 0.582, 0.0799], ["O", 0.6639, 0.1238, 0.8036], ["Sc", 0.858, 0.8903, 0.6312], ["Sn", 0.5063, 0.299, 0.1299], ["O", 0.6962, 0.5852, 0.7868], ["Sc", 0.7487, 0.7627, 0.1147], ["O", 0.6977, 0.8674, 0.7117], ["Sc", 0.295, 0.8182, 0.7803], ["O", 0.667, 0.6049, 0.192], ["O", 0.1518, 0.8889, 0.6856], ["Sc", 0.4881, 0.6207, 0.1355], ["Sn", 0.1063, 0.9652, 0.3804], ["O", 0.3827, 0.7621, 0.2149], ["Sc", 0.4887, 0.0594, 0.8024], ["N", 0.4206, 0.932, 0.6901], ["O", 0.21, 0.4014, 0.6], ["O", 0.463, 0.4996, 0.5686], ["O", 0.701, 0.2166, 0.5133], ["O", 0.8578, 0.6047, 0.0519], ["O", 0.5755, 0.8113, 0.1222], ["Sn", 0.7821, 0.4681, 0.1311], ["O", 0.7651, 0.9294, 0.1998], ["O", 0.7494, 0.3404, 0.8427], ["O", 0.431, 0.7247, 0.8398], ["Sc", 0.9956, 0.6168, 0.2095], ["Sc", 0.3657, 0.5719, 0.9088], ["Sc", 0.8516, 0.0786, 0.1747], ["O", 0.8632, 0.7234, 0.2748], ["O", 0.3258, 0.4633, 0.7797], ["O", 0.2008, 0.3463, 0.322], ["Sn", 0.3154, 0.2336, 0.9395], ["O", 0.5744, 0.9373, 0.9096], ["O", 0.766, 0.1934, 0.2897], ["Sn", 0.6278, 0.1241, 0.3804]]}, "structure_after_r2scan": {"lattice_angstrom": [[11.43, -0.181, 0.31], [-0.181, 11.053, 0.036], [0.31, 0.036, 11.208]], "sites_fractional": [["O", 0.8973, 0.9714, 0.7302], ["Sc", 0.0409, 0.9082, 0.7884], ["Sc", 0.6956, 0.2665, 0.6832], ["Sc", 0.736, 0.2218, 0.9596], ["O", 0.5244, 0.2483, 0.3152], ["O", 0.425, 0.843, 0.4734], ["O", 0.5163, 0.062, 0.5162], ["Sc", 0.2032, 0.412, 0.1636], ["Sc", 0.604, 0.4453, 0.8806], ["Sn", 0.3787, 0.3572, 0.668], ["O", 0.0837, 0.5872, 0.5669], ["O", 0.7955, 0.6506, 0.5383], ["Sc", 0.5226, 0.9884, 0.0763], ["Sc", 0.9206, 0.518, 0.624], ["O", 0.5985, 0.1527, 0.069], ["O", 0.1186, 0.5419, 0.304], ["O", 0.7502, 0.7853, 0.9249], ["O", 0.8589, 0.4751, 0.2837], ["Sc", 0.7571, 0.9701, 0.8517], ["O", 0.9716, 0.8776, 0.4799], ["Sc", 0.1739, 0.5496, 0.7329], ["Sc", 0.8791, 0.6626, 0.8677], ["O", 0.5255, 0.0107, 0.2664], ["O", 0.4558, 0.3444, 0.9627], ["N", 0.9937, 0.0265, 0.2641], ["Sn", 0.5334, 0.8386, 0.3162], ["O", 0.6675, 0.454, 0.4278], ["Sn", 0.1499, 0.4527, 0.4596], ["O", 0.3921, 0.0633, 0.977], ["Sc", 0.8585, 0.8999, 0.3295], ["N", 0.1621, 0.3048, 0.0027], ["O", 0.1991, 0.6617, 0.8808], ["Sc", 0.1132, 0.7665, 0.5573], ["N", 0.2492, 0.0675, 0.4302], ["O", 0.2691, 0.6976, 0.6436], ["O", 0.9694, 0.7443, 0.701], ["O", 0.8383, 0.0811, 0.9723], ["Sc", 0.1271, 0.7768, 0.9983], ["O", 0.4873, 0.459, 0.2271], ["O", 0.5568, 0.3732, 0.7146], ["N", 0.9924, 0.5041, 0.8033], ["Sn", 0.0244, 0.3958, 0.9457], ["Sc", 0.7365, 0.6134, 0.3614], ["O", 0.3932, 0.2916, 0.4946], ["Sn", 0.4087, 0.6643, 0.5302], ["O", 0.3097, 0.5736, 0.4134], ["Sc", 0.5732, 0.8924, 0.5888], ["O", 0.1853, 0.8103, 0.3962], ["O", 0.0621, 0.4947, 0.0891], ["Sc", 0.8169, 0.3423, 0.4301], ["O", 0.7811, 0.412, 0.6062], ["N", 0.334, 0.2474, 0.1605], ["Sn", 0.3281, 0.2111, 0.3426], ["O", 0.6866, 0.9146, 0.4206], ["O", 0.5341, 0.5927, 0.971], ["O", 0.8813, 0.3201, 0.0476], ["O", 0.5395, 0.7103, 0.6431], ["O", 0.5638, 0.672, 0.3893], ["O", 0.3615, 0.2065, 0.7768], ["Sc", 0.2452, 0.6822, 0.2704], ["O", 0.9769, 0.3958, 0.4917], ["O", 0.6576, 0.3799, 0.0529], ["O", 0.1132, 0.7453, 0.1718], ["O", 0.9775, 0.801, 0.9302], ["O", 0.1841, 0.9122, 0.8937], ["Sc", 0.4994, 0.4236, 0.3995], ["Sc", 0.5903, 0.7452, 0.8409], ["Sc", 0.6471, 0.5456, 0.6175], ["Sn", 0.3423, 0.9959, 0.5579], ["O", 0.3099, 0.5642, 0.1158], ["O", 0.6644, 0.1251, 0.801], ["Sc", 0.8488, 0.832, 0.6149], ["Sn", 0.5074, 0.3006, 0.1337], ["O", 0.6989, 0.5919, 0.785], ["Sc", 0.7657, 0.7682, 0.1052], ["O", 0.6939, 0.8682, 0.7039], ["Sc", 0.2978, 0.8223, 0.7843], ["O", 0.6837, 0.6006, 0.1823], ["O", 0.1744, 0.9122, 0.6485], ["Sc", 0.5051, 0.6241, 0.1496], ["Sn", 0.1106, 0.9701, 0.3692], ["O", 0.3997, 0.76, 0.2305], ["Sc", 0.489, 0.066, 0.8204], ["N", 0.4238, 0.9438, 0.7032], ["O", 0.2137, 0.4038, 0.6184], ["O", 0.4697, 0.5011, 0.5667], ["O", 0.7221, 0.201, 0.5109], ["O", 0.871, 0.6062, 0.0429], ["O", 0.5976, 0.8103, 0.1423], ["Sn", 0.7899, 0.462, 0.125], ["O", 0.796, 0.9383, 0.1731], ["O", 0.7456, 0.3471, 0.8362], ["O", 0.4152, 0.7489, 0.8801], ["Sc", 0.9942, 0.6098, 0.209], ["Sc", 0.3524, 0.5841, 0.9363], ["Sc", 0.8769, 0.0992, 0.1518], ["O", 0.8603, 0.7296, 0.2722], ["O", 0.3278, 0.4794, 0.7945], ["O", 0.1983, 0.3299, 0.3391], ["Sn", 0.313, 0.224, 0.9641], ["O", 0.5789, 0.9338, 0.9146], ["O", 0.7725, 0.1862, 0.2789], ["Sn", 0.6309, 0.1157, 0.3794]]}, "run_times": ["r²SCAN and HSE06 on the channel's crystal in our DFT code (8 atoms): 8 s on 16 vCPUs (Intel Xeon).", "melt, quench and vibrations of the glass with PET-MAD, 6 runs (103 atoms): 1,236 to 3,499 s each on 4 vCPUs (AMD EPYC, Intel Xeon).", "r²SCAN relaxation of the glass in our DFT code, 6 runs (103 atoms): 141 to 902 s each on 16 vCPUs (AMD EPYC, Intel Xeon).", "levels of the glass in our DFT code, once with HSE06 and twice with dielectric-dependent PBE0, 6 runs (103 atoms): 292 to 436 s each on 16 vCPUs (AMD EPYC, Intel Xeon).", "melt and quench of the insulator on the channel with PET-MAD, 10 runs (282 atoms): 627 to 1,756 s each on 16 vCPUs (AMD EPYC, Intel Xeon).", "r²SCAN relaxation of the stack in our DFT code, 10 runs (378 atoms): 226 to 593 s each on 16 vCPUs (AMD EPYC, Intel Xeon)."]}